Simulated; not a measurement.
{"formula": "Ti2AgIn4", "space_group": "I4/mmm", "property": "magnetic moments under pressure", "method": {"name": "r²SCAN, from cells of slightly less and more volume with the shape and atoms relaxed, at 0 K", "program": "dft", "known_error": "In our tests of r²SCAN on three strongly magnetic metals, the net moment's fall with pressure was within 12% of the measured one in two of them, but three times too small in YFe₂, and in 29 crystals whose d ln m/d ln V was 1 or more, another meta-GGA found no magnetic order in half, and typically differed by a factor of two in the rest."}, "notes": ["The remaining notes are on the crystal's structure and ground state.", "r²SCAN can give a metal moments that are too large, or that the real one lacks, and can choose the wrong order."], "caution": "Some of these results are doubtful; see the notes after them.", "values": {"log_moment_slope_with_log_volume": 2.1, "hydrostatic_bulk_modulus_GPa": 75.8}, "structure": {"cell": {"a": 7.077, "c": 6.092}, "sites": [["Ti", "4c", 0, 0.5, 0], ["Ag", "2a", 0, 0, 0], ["In", "8f", 0.25, 0.25, 0.25]], "relaxed_in": "r²SCAN", "starting_structure": "a calculated one from the Alexandria database"}, "ground_state": {"method": "r²SCAN", "program": "dft", "energy_above_hull_meV_per_atom": 89, "magnetic_order": "antiferromagnetic"}, "notes_on_the_results": {"notes": ["With 2% less and more volume (steps of 0.02 in ln V), and the shape and atoms relaxed, in the same magnetic order, the pressure changes by +1.60 and −1.44 GPa, which is a bulk modulus of 75.8 GPa. Each 1% of volume changes a by 0.41% and c by 0.17%.", "The integral of the spin density's size, which is 0.25 μB per atom, changes by −4.05% when squeezed and by +4.35% when stretched, so d ln m/d ln V is 2.10.", "In this method a strain lowers the structure's energy, so it is mechanically unstable, and these results are for it with its symmetry kept."]}, "run_times": {"this_property": ["r²SCAN relaxation in a fixed cell, 7 runs (14 atoms, 288 k-points, spin-polarised, 1 step): 19 to 41 s each on 16 vCPUs (Intel Xeon), summing to 3.4 min."]}}